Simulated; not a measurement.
{"formula": "Sr3UZr2N6", "space_group": "C2/m", "property": "altermagnetism and spin splitting", "method": {"name": "r²SCAN", "program": "dft", "known_error": "Its classing of a given order agreed with a second analysis for all 137 antiferromagnets in our tests, so it is as sure as the calculated order and structure."}, "notes": ["These values belong to the calculated collinear order, which may well not be the real one, and another order would have others.", "The values leave out spin–orbit coupling.", "The remaining notes are on the crystal's structure and ground state.", "A partly filled 5f shell has several states in r²SCAN, and a calculation can end in one that is up to 0.1 eV per atom above the lowest, with another gap and another ranking of the magnetic orders. In our tests, r²SCAN's volumes for metals with moments on uranium ran from 4% too small to 7% too large. In our tests against measurement, r²SCAN bound U₂N₃ too strongly, by 0.12 to 0.15 eV per atom, though it had UN's formation energy right.", "The moments on uranium are the spins alone, without the orbital moment, which opposes the spin and is usually as large or larger. The real moments on uranium, and their order, may be quite different, and in many such metals they vanish.", "DFT can miss strong correlation in the 5f bands of uranium, so the real states at the Fermi level may be quite different.", "r²SCAN can give a metal moments that are too large, or that the real one lacks, and can choose the wrong order."], "caution": "The crystal's structure or ground state is in some doubt; see the notes after the results.", "structure": {"cell": {"a": 5.931, "b": 10.267, "c": 6.253, "beta": 108.43}, "sites": [["Sr", "2a", 0, 0, 0], ["Sr", "4g", 0, 0.3308, 0], ["U", "2d", 0, 0.5, 0.5], ["Zr", "4h", 0, 0.1664, 0.5], ["N", "4i", 0.2338, 0, 0.6976], ["N", "8j", 0.2318, 0.334, 0.6976]], "relaxed_in": "r²SCAN", "starting_structure": "a calculated one from the Alexandria database"}, "values": {"is_altermagnet": false, "largest_spin_moment_within_a_sphere_μB": 0.89}, "ground_state": {"method": "r²SCAN", "program": "dft", "energy_above_hull_meV_per_atom": 1, "magnetic_order": "antiferromagnetic", "kind_of_order_is_decided_in_this_method": false}, "notes_on_the_results": {"notes": ["In the calculated order, spins are parallel out to 5.93 Å, and opposed in all of the U–U pairs at 6.25 Å and in all at 7.13 Å. The real crystal's pattern can be another.", "It isn't an altermagnet, since a translation takes one spin's atoms to the other's, which makes the two spins' bands the same at every k-point. None of the orders that were searched is one.", "The remaining notes are on the crystal's structure and ground state.", "The magnetic order is undecided, since the lowest states are too close to rank with confidence."]}}